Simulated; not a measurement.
{"series": "RhCl(PF3)*, on the clean faces of conductors", "what_changes": "the face", "about": "These values are gathered from the members' own records, and the series may have further members that aren't given here. A pair of members is compared in the methods that have both. The methods disagree on it if two put it in opposite orders, each by more than any stated margin, and it's otherwise too close to tell if one is within that margin. Signs are counted likewise. A percentage is null where the mean size is within the margin. Agreement between methods doesn't show that they're right.", "quantities": [{"quantity": "the energy of Rh(solid) + HCl(g) + 3 HF(g) + PH3(g) → RhCl(PF3)* + 3.5 H2(g), in eV", "methods_and_checks": ["Plane-wave PAW DFT. rev-vdW-DF2 made the structures and vibrations, from starts that learned potentials proposed, and r²SCAN+rVV10, optB88-vdW and RPBE are single points on those structures. optB88-vdW is close kin to rev-vdW-DF2, so their agreement shows little, and RPBE has no dispersion, so it binds large fragments too weakly. A star marks what is adsorbed. Each fragment is alone in its cell on a clean face, where a film that grows is crowded and rough. Energies are electronic, with no zero-point energy unless they say so. Against 9 binding energies of H, O and small molecules on Ru, Rh and Ir, derived from measurements, the mean absolute error was 0.33 eV (29% of the mean size) in rev-vdW-DF2, 0.49 (43%) in r²SCAN+rVV10, 0.33 (29%) in optB88-vdW and 0.29 (25%) in RPBE. In rev-vdW-DF2, all of them were too strong. RPBE's error is mostly that of NH₃ and two alkanes, which it binds too weakly or not at all. In rev-vdW-DF2, 7 differences between them of over 0.2 eV (0.61 on average) were 25% off, and 100% had the right sign. So rev-vdW-DF2 missed our pass mark (0.2 eV and 25%, with differences under 50% off and 85% right in sign). Trends between faces are barely tested. No measured case had a halogen, a precursor or a large ligand, or was on Mo or a compound. In all 26 whole reactions that were checked against tabulated enthalpies (of metal halides, carbonyls and RuO₄), all four methods put the way from the gaseous precursor to the film too far uphill, by a mean 1.6 to 1.9 eV a molecule (47% to 57% of the mean size). Their spread doesn't show this error, and how it's shared among the steps is unknown."], "members": [{"member": "MnP-type RhSi(011)", "rev-vdW-DF2": -3.79, "r²SCAN+rVV10": -4.19, "optB88-vdW": -4.02, "RPBE": -2.55}, {"member": "Rh(100)", "rev-vdW-DF2": -3.63, "r²SCAN+rVV10": -4.19, "optB88-vdW": -3.87, "RPBE": -2.4}, {"member": "Rh(111)", "rev-vdW-DF2": -3.21, "r²SCAN+rVV10": -3.85, "optB88-vdW": -3.43, "RPBE": -1.84}, {"member": "Rh(211)", "note": "In DFT 1 of its 5 starts didn't stay whole, and the lowest of those became RhCl* + PF3*, so this minimum may be a high and short-lived one, whose energy is no guide to how strongly the face binds it.", "rev-vdW-DF2": -4.2, "r²SCAN+rVV10": -4.79, "optB88-vdW": -4.41, "RPBE": -2.85}, {"member": "RhAl(110)", "note": "In DFT 1 of its 5 starts didn't stay whole, and the lowest of those became Rh(PF2)Cl* + F*, so this minimum may be a high and short-lived one, whose energy is no guide to how strongly the face binds it.", "rev-vdW-DF2": -3.59, "r²SCAN+rVV10": -4.03, "optB88-vdW": -3.84, "RPBE": -2.44}], "agreement": {"margin": 0.05, "all methods but RPBE": {"on_each_member's_sign": {"agree": 5, "disagree": 0}, "on_each_pair's_order": {"agree": 8, "disagree": 0, "too_close_to_tell": 2}}, "all methods": {"on_each_member's_sign": {"agree": 5, "disagree": 0}, "on_each_pair's_order": {"agree": 8, "disagree": 0, "too_close_to_tell": 2}}, "r²SCAN+rVV10 against rev-vdW-DF2": {"on_each_member's_sign": {"agree": 5, "disagree": 0}, "on_each_pair's_order": {"agree": 8, "disagree": 0, "too_close_to_tell": 2}, "mean_difference": -0.526, "mean_absolute_difference_as_percent_of_the_mean_size": 14.3, "mean_absolute_difference_in_changes_between_members_as_percent_of_their_mean_size": 28.9}, "optB88-vdW against rev-vdW-DF2": {"on_each_member's_sign": {"agree": 5, "disagree": 0}, "on_each_pair's_order": {"agree": 9, "disagree": 0, "too_close_to_tell": 1}, "mean_difference": -0.23, "mean_absolute_difference_as_percent_of_the_mean_size": 6.2, "mean_absolute_difference_in_changes_between_members_as_percent_of_their_mean_size": 4.6}, "RPBE against rev-vdW-DF2": {"on_each_member's_sign": {"agree": 5, "disagree": 0}, "on_each_pair's_order": {"agree": 9, "disagree": 0, "too_close_to_tell": 1}, "mean_difference": 1.27, "mean_absolute_difference_as_percent_of_the_mean_size": 34.4, "mean_absolute_difference_in_changes_between_members_as_percent_of_their_mean_size": 25.7}}}]}